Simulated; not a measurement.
{"material": "amorphous Y₂O₃ on GaAs", "family": "amorphous insulators on silicon, germanium and other cubic channels", "design": {"channel": "GaAs", "host": "Y", "guest": null, "share": 0.2, "nitrogen": 0}, "what": "one periodic stack of amorphous Y₂O₃ and GaAs(001), with two interfaces", "formula": "Ga48Y50As40O87", "method": "A stack is periodic, with two abrupt interfaces on GaAs(001), and has no native oxide, interlayer, hydrogen or fixed charge. Both of the channel's faces end in Ga. The insulator has just enough extra anions to take the electrons of the faces' cut bonds. The insulator was melted and quenched between the faces by the learned potential PET-MAD, with every mass set to 25 u, under restraints that keep the channel whole, its back bonds free of anions, the anions apart and the film unpolarised. Then r²SCAN relaxed it for up to about eight steps at one k-point, with the channel's inner planes held, and lined up the two sides by the potentials at their atoms. The insulator's edges are medians over 6 cells of the glass alone, which PET-MAD quenched and r²SCAN relaxed. They are from PBE0 with 1/ε∞ of exact exchange, in one snapshot of PET-MAD's zero-point and 300 K vibrations. The channel's edges are HSE06's at r²SCAN's lattice, with the valence edge raised as spin–orbit coupling raises r²SCAN's. The code is our DFT code, but for the channel's lattice and spin–orbit shift and the glass's ε∞, which are VASP's.", "check_against_measurements": {"summary": "This method failed its check, against internal photoemission from one group on 12 channels and photoemission from seven groups on silicon. Between channels, a change in the insulator's conduction edge over the channel's valence edge was 0.68 eV off (root mean square), where 0.5 was allowed and predicting no change gives 0.70. A change of insulator was 0.69 eV off for electrons, against 0.64, and 0.87 for holes, against 0.92. Without silica, both were about twice as far off as predicting no change. Against internal photoemission, the conduction edges of insulators other than silica lay 0.5 eV too low on silicon, on average, and 0.5 eV too high on germanium. Barriers for holes were 0.7 eV too high on average, and Al₂O₃'s and HfO₂'s on silicon 0.9 to 2.3 eV too high. Nine of the alloy channels weren't compared, SiGe among them. The channel's gap, which the barrier for electrons subtracts, is unchecked, as are the density, the permittivity and the bonds.", "properties": {}}, "caveats": ["The potential feels no long-range field, and it sets where the ions near the interface end up, and so the interface's dipole. Melting eight pairs again in r²SCAN moved their mean barriers by up to 0.7 eV, and the standard errors leave that out.", "A stack has a gap if r²SCAN gives it over 0.3 eV at its one k-point. The others are averaged in, and the mean is unsound if they are the majority.", "By our own rule, a cell is partly crystallised if its cations' strongest Bragg peak is over half a perfect crystal's. Glassy ones have 0.15 to 0.4 of it, and some lie between.", "The hybrid's gaps of these glasses can miss those of real films by about 2 eV either way. Silica's is 9.9 eV against a measured 8.9 (Afanas'ev and Stesmans, 2000)."], "this_stack": {"electron_barrier_ev": 1.846, "hole_barrier_ev": 2.387, "r2scan_gap_at_one_k_point_ev": 1.708}, "mean_of_all_stacks": {"electron_barrier_ev": 1.771, "hole_barrier_ev": 2.461, "percent_with_a_gap": 100.0}, "partly_crystallised": false, "strongest_bragg_peak_of_the_cations": 0.404, "mean_atom_of_the_channel_faces": {"bonds_to_insulator_anions": 2.062, "bonds_to_insulator_cations": 0.0, "bonds_along_the_face": 0.0, "share_with_under_four_bonds": 0.062}, "largest_force_left_ev_angstrom": 0.073, "quench_ps": 13.8, "structure_from_learned_potential": {"lattice_angstrom": [[11.336, 0.0, 0.0], [0.0, 11.336, 0.0], [0.0, 0.0, 32.403]], "sites_fractional": [["Ga", 0.0058, 0.993, 0.4325], ["Ga", 0.2836, 0.2927, 0.4325], ["Ga", 0.9973, 0.5232, 0.4451], ["Ga", 0.2425, 0.7243, 0.4395], ["Ga", 0.5102, 0.0423, 0.4432], ["Ga", 0.7294, 0.2274, 0.4232], ["Ga", 0.5045, 0.4988, 0.438], ["Ga", 0.7587, 0.7794, 0.457], ["As", 0.1246, 0.3952, 0.3953], ["As", 0.3772, 0.1357, 0.3934], ["As", 0.1312, 0.8638, 0.3928], ["As", 0.3794, 0.6221, 0.3936], ["As", 0.628, 0.3839, 0.391], ["As", 0.8903, 0.1296, 0.3911], ["As", 0.6212, 0.8808, 0.4023], ["As", 0.8664, 0.6401, 0.3993], ["Ga", 0.012, 0.2635, 0.3494], ["Ga", 0.2526, 0.001, 0.3504], ["Ga", 0.9954, 0.7461, 0.3507], ["Ga", 0.2512, 0.5039, 0.349], ["Ga", 0.5016, 0.2526, 0.348], ["Ga", 0.7466, 0.9948, 0.352], ["Ga", 0.504, 0.7577, 0.3525], ["Ga", 0.761, 0.5108, 0.3505], ["As", 0.125, 0.125, 0.3061], ["As", 0.375, 0.375, 0.3061], ["As", 0.125, 0.625, 0.3061], ["As", 0.375, 0.875, 0.3061], ["As", 0.625, 0.125, 0.3061], ["As", 0.875, 0.375, 0.3061], ["As", 0.625, 0.625, 0.3061], ["As", 0.875, 0.875, 0.3061], ["Ga", 0.0, 0.0, 0.2624], ["Ga", 0.25, 0.25, 0.2624], ["Ga", 0.0, 0.5, 0.2624], ["Ga", 0.25, 0.75, 0.2624], ["Ga", 0.5, 0.0, 0.2624], ["Ga", 0.75, 0.25, 0.2624], ["Ga", 0.5, 0.5, 0.2624], ["Ga", 0.75, 0.75, 0.2624], ["As", 0.125, 0.375, 0.2187], ["As", 0.375, 0.125, 0.2187], ["As", 0.125, 0.875, 0.2187], ["As", 0.375, 0.625, 0.2187], ["As", 0.625, 0.375, 0.2187], ["As", 0.875, 0.125, 0.2187], ["As", 0.625, 0.875, 0.2187], ["As", 0.875, 0.625, 0.2187], ["Ga", 0.0, 0.25, 0.1749], ["Ga", 0.25, 0.0, 0.1749], ["Ga", 0.0, 0.75, 0.1749], ["Ga", 0.25, 0.5, 0.1749], ["Ga", 0.5, 0.25, 0.1749], ["Ga", 0.75, 0.0, 0.1749], ["Ga", 0.5, 0.75, 0.1749], ["Ga", 0.75, 0.5, 0.1749], ["As", 0.125, 0.125, 0.1312], ["As", 0.375, 0.375, 0.1312], ["As", 0.125, 0.625, 0.1312], ["As", 0.375, 0.875, 0.1312], ["As", 0.625, 0.125, 0.1312], ["As", 0.875, 0.375, 0.1312], ["As", 0.625, 0.625, 0.1312], ["As", 0.875, 0.875, 0.1312], ["Ga", 0.9979, 0.0028, 0.0858], ["Ga", 0.2547, 0.2474, 0.0845], ["Ga", 0.0039, 0.493, 0.087], ["Ga", 0.2451, 0.7568, 0.0878], ["Ga", 0.494, 0.0046, 0.0859], ["Ga", 0.7502, 0.2529, 0.0843], ["Ga", 0.5047, 0.4948, 0.0885], ["Ga", 0.7486, 0.7543, 0.0897], ["As", 0.1338, 0.3726, 0.0382], ["As", 0.371, 0.1216, 0.0349], ["As", 0.1179, 0.8762, 0.0395], ["As", 0.3794, 0.6302, 0.0501], ["As", 0.6134, 0.3695, 0.0399], ["As", 0.8833, 0.1283, 0.0384], ["As", 0.6281, 0.8811, 0.0456], ["As", 0.8685, 0.6217, 0.0485], ["Ga", 0.0253, 0.2398, 0.99], ["Ga", 0.2155, 0.0152, 0.9903], ["Ga", 0.0052, 0.7201, 0.0036], ["Ga", 0.2572, 0.5228, 0.0027], ["Ga", 0.5127, 0.2068, 0.982], ["Ga", 0.7384, 0.0076, 0.9985], ["Ga", 0.5098, 0.7442, 0.0065], ["Ga", 0.7185, 0.5312, 0.0047], ["Y", 0.2731, 0.9659, 0.5151], ["Y", 0.7868, 0.6067, 0.8357], ["Y", 0.1755, 0.4954, 0.6734], ["O", 0.1646, 0.1098, 0.562], ["Y", 0.3038, 0.0241, 0.8025], ["O", 0.8598, 0.3475, 0.6195], ["O", 0.661, 0.1185, 0.6319], ["O", 0.9144, 0.4409, 0.4839], ["O", 0.4503, 0.159, 0.7087], ["Y", 0.3242, 0.3048, 0.7274], ["O", 0.4301, 0.1713, 0.5929], ["O", 0.1441, 0.6277, 0.9001], ["O", 0.3912, 0.6681, 0.8006], ["O", 0.1482, 0.8668, 0.6388], ["O", 0.6127, 0.6422, 0.5596], ["O", 0.841, 0.5675, 0.5765], ["O", 0.3683, 0.7723, 0.8815], ["O", 0.696, 0.4309, 0.8153], ["O", 0.2014, 0.4855, 0.8139], ["O", 0.6637, 0.8713, 0.6021], ["O", 0.5887, 0.581, 0.4765], ["Y", 0.7703, 0.9901, 0.8884], ["Y", 0.7725, 0.5122, 0.6482], ["Y", 0.7242, 0.709, 0.7369], ["O", 0.4739, 0.9363, 0.7895], ["Y", 0.5054, 0.2342, 0.5254], ["O", 0.1081, 0.2507, 0.871], ["Y", 0.5572, 0.7617, 0.6472], ["O", 0.7571, 0.9195, 0.9506], ["O", 0.8361, 0.8431, 0.7791], ["Y", 0.0104, 0.8045, 0.4988], ["Y", 0.3227, 0.7132, 0.7388], ["O", 0.246, 0.2094, 0.7821], ["O", 0.3222, 0.5325, 0.7151], ["O", 0.1174, 0.3862, 0.7274], ["O", 0.1091, 0.3451, 0.6332], ["O", 0.739, 0.7011, 0.665], ["O", 0.6353, 0.669, 0.7961], ["O", 0.1288, 0.6695, 0.7137], ["O", 0.1766, 0.9462, 0.8438], ["O", 0.9125, 0.0916, 0.6208], ["O", 0.1214, 0.1451, 0.6954], ["O", 0.1365, 0.6122, 0.6149], ["O", 0.5129, 0.7104, 0.713], ["O", 0.8696, 0.5704, 0.7715], ["Y", 0.5253, 0.2195, 0.8833], ["Y", 0.269, 0.7395, 0.593], ["O", 0.9596, 0.5372, 0.6624], ["O", 0.8209, 0.7959, 0.871], ["Y", 0.2589, 0.727, 0.9404], ["O", 0.3612, 0.1405, 0.8564], ["O", 0.6629, 0.8455, 0.5009], ["Y", 0.7666, 0.2158, 0.5825], ["O", 0.1235, 0.3743, 0.5504], ["Y", 0.0359, 0.9585, 0.5893], ["Y", 0.5217, 0.9988, 0.5914], ["Y", 0.5247, 0.7956, 0.8323], ["O", 0.3752, 0.3674, 0.5531], ["Y", 0.1318, 0.9605, 0.7024], ["Y", 0.997, 0.533, 0.9298], ["O", 0.4265, 0.0715, 0.4915], ["Y", 0.7904, 0.3922, 0.7598], ["O", 0.8744, 0.2114, 0.7233], ["Y", 0.4888, 0.9729, 0.7187], ["O", 0.5586, 0.3343, 0.941], ["O", 0.9494, 0.0376, 0.8681], ["O", 0.6433, 0.3622, 0.5453], ["O", 0.3471, 0.3489, 0.6586], ["Y", 0.2615, 0.318, 0.84], ["Y", 0.7698, 0.0206, 0.5051], ["Y", 0.7845, 0.954, 0.6468], ["Y", 0.0601, 0.2089, 0.5152], ["O", 0.2928, 0.9128, 0.7358], ["O", 0.3294, 0.8123, 0.4759], ["Y", 0.5183, 0.5007, 0.8057], ["O", 0.8998, 0.9078, 0.5395], ["O", 0.4821, 0.3972, 0.7516], ["Y", 0.2529, 0.268, 0.5962], ["Y", 0.9204, 0.2969, 0.8623], ["O", 0.1313, 0.6222, 0.9852], ["Y", 0.7819, 0.7582, 0.5657], ["O", 0.4231, 0.6321, 0.6297], ["O", 0.8452, 0.691, 0.4983], ["O", 0.6969, 0.5044, 0.7133], ["O", 0.3467, 0.5474, 0.9545], ["O", 0.1142, 0.1241, 0.965], ["Y", 0.2571, 0.46, 0.5112], ["Y", 0.4268, 0.9445, 0.9159], ["Y", 0.7502, 0.7261, 0.9307], ["O", 0.3537, 0.6129, 0.5423], ["Y", 0.1254, 0.0679, 0.8938], ["O", 0.0318, 0.0149, 0.7682], ["O", 0.0918, 0.7179, 0.8037], ["Y", 0.4933, 0.5058, 0.5819], ["O", 0.2046, 0.2782, 0.4804], ["O", 0.645, 0.1395, 0.4598], ["O", 0.9066, 0.4873, 0.8739], ["O", 0.9537, 0.3216, 0.9466], ["O", 0.5876, 0.4222, 0.6383], ["O", 0.09, 0.0154, 0.4812], ["Y", 0.972, 0.2352, 0.6623], ["Y", 0.5147, 0.5166, 0.9228], ["Y", 0.7526, 0.5111, 0.5162], ["O", 0.8746, 0.1709, 0.5279], ["O", 0.4542, 0.1252, 0.9366], ["O", 0.9397, 0.907, 0.6931], ["O", 0.907, 0.8254, 0.6136], ["O", 0.4641, 0.9254, 0.653], ["O", 0.9424, 0.3238, 0.7981], ["Y", 0.4929, 0.7365, 0.5135], ["O", 0.7407, 0.2069, 0.8899], ["Y", 0.0639, 0.5492, 0.7678], ["O", 0.6364, 0.0996, 0.5462], ["Y", 0.0544, 0.2147, 0.7584], ["Y", 0.9957, 0.8796, 0.8201], ["Y", 0.0057, 0.728, 0.6603], ["Y", 0.5149, 0.2365, 0.6508], ["Y", 0.0062, 0.4727, 0.5938], ["O", 0.6248, 0.6306, 0.8835], ["O", 0.125, 0.6273, 0.4689], ["O", 0.8796, 0.9036, 0.4556], ["O", 0.5824, 0.9505, 0.8753], ["Y", 0.5009, 0.5124, 0.6938], ["O", 0.2333, 0.9383, 0.9388], ["O", 0.4015, 0.8703, 0.5587], ["O", 0.3981, 0.3917, 0.4619], ["Y", 0.2329, 0.6614, 0.8424], ["O", 0.9285, 0.7034, 0.9535], ["O", 0.668, 0.1477, 0.9808], ["O", 0.4452, 0.3986, 0.8631], ["Y", 0.7563, 0.3011, 0.9501], ["O", 0.776, 0.4979, 0.9521], ["O", 0.4319, 0.8148, 0.9646], ["O", 0.1458, 0.837, 0.5468], ["O", 0.6845, 0.9293, 0.709], ["Y", 0.8461, 0.9951, 0.7418], ["O", 0.6104, 0.6386, 0.9782]]}, "structure_after_r2scan": {"lattice_angstrom": [[11.336, 0.0, 0.0], [0.0, 11.336, 0.0], [0.0, 0.0, 32.403]], "sites_fractional": [["Ga", 0.998, 0.9826, 0.4334], ["Ga", 0.2785, 0.2836, 0.4333], ["Ga", 0.9939, 0.5152, 0.4438], ["Ga", 0.235, 0.7167, 0.4401], ["Ga", 0.5048, 0.0347, 0.4439], ["Ga", 0.7253, 0.2224, 0.4257], ["Ga", 0.498, 0.4904, 0.4403], ["Ga", 0.751, 0.7689, 0.4575], ["As", 0.1234, 0.3896, 0.3954], ["As", 0.3755, 0.131, 0.3934], ["As", 0.1283, 0.8602, 0.393], ["As", 0.3767, 0.6177, 0.3949], ["As", 0.6253, 0.3796, 0.3923], ["As", 0.8864, 0.1255, 0.3926], ["As", 0.6176, 0.8765, 0.4028], ["As", 0.8639, 0.6356, 0.399], ["Ga", 0.0084, 0.2596, 0.3501], ["Ga", 0.2498, 0.9981, 0.3507], ["Ga", 0.993, 0.7433, 0.3507], ["Ga", 0.2496, 0.5015, 0.3495], ["Ga", 0.4995, 0.2501, 0.3486], ["Ga", 0.7438, 0.9921, 0.3526], ["Ga", 0.5008, 0.7543, 0.3531], ["Ga", 0.758, 0.5072, 0.3509], ["As", 0.125, 0.125, 0.3061], ["As", 0.375, 0.375, 0.3061], ["As", 0.125, 0.625, 0.3061], ["As", 0.375, 0.875, 0.3061], ["As", 0.625, 0.125, 0.3061], ["As", 0.875, 0.375, 0.3061], ["As", 0.625, 0.625, 0.3061], ["As", 0.875, 0.875, 0.3061], ["Ga", 0.0, 0.0, 0.2624], ["Ga", 0.25, 0.25, 0.2624], ["Ga", 0.0, 0.5, 0.2624], ["Ga", 0.25, 0.75, 0.2624], ["Ga", 0.5, 0.0, 0.2624], ["Ga", 0.75, 0.25, 0.2624], ["Ga", 0.5, 0.5, 0.2624], ["Ga", 0.75, 0.75, 0.2624], ["As", 0.125, 0.375, 0.2187], ["As", 0.375, 0.125, 0.2187], ["As", 0.125, 0.875, 0.2187], ["As", 0.375, 0.625, 0.2187], ["As", 0.625, 0.375, 0.2187], ["As", 0.875, 0.125, 0.2187], ["As", 0.625, 0.875, 0.2187], ["As", 0.875, 0.625, 0.2187], ["Ga", 0.0, 0.25, 0.1749], ["Ga", 0.25, 0.0, 0.1749], ["Ga", 0.0, 0.75, 0.1749], ["Ga", 0.25, 0.5, 0.1749], ["Ga", 0.5, 0.25, 0.1749], ["Ga", 0.75, 0.0, 0.1749], ["Ga", 0.5, 0.75, 0.1749], ["Ga", 0.75, 0.5, 0.1749], ["As", 0.125, 0.125, 0.1312], ["As", 0.375, 0.375, 0.1312], ["As", 0.125, 0.625, 0.1312], ["As", 0.375, 0.875, 0.1312], ["As", 0.625, 0.125, 0.1312], ["As", 0.875, 0.375, 0.1312], ["As", 0.625, 0.625, 0.1312], ["As", 0.875, 0.875, 0.1312], ["Ga", 0.9997, 0.0013, 0.0856], ["Ga", 0.2562, 0.2447, 0.0841], ["Ga", 0.0041, 0.4918, 0.087], ["Ga", 0.2464, 0.7549, 0.0878], ["Ga", 0.495, 0.0028, 0.0854], ["Ga", 0.7513, 0.2498, 0.0841], ["Ga", 0.5055, 0.493, 0.0883], ["Ga", 0.7494, 0.7529, 0.0896], ["As", 0.1324, 0.3693, 0.0387], ["As", 0.3713, 0.1173, 0.034], ["As", 0.1183, 0.8718, 0.0398], ["As", 0.3785, 0.6267, 0.05], ["As", 0.6112, 0.3627, 0.0402], ["As", 0.883, 0.1241, 0.038], ["As", 0.6276, 0.8764, 0.0451], ["As", 0.8663, 0.6176, 0.0486], ["Ga", 0.0266, 0.2349, 0.9901], ["Ga", 0.2151, 0.0091, 0.9903], ["Ga", 0.0039, 0.7164, 0.0039], ["Ga", 0.2542, 0.5191, 0.003], ["Ga", 0.5166, 0.2, 0.9812], ["Ga", 0.7394, 0.0, 0.9972], ["Ga", 0.5082, 0.7389, 0.0057], ["Ga", 0.7164, 0.523, 0.0053], ["Y", 0.2656, 0.9518, 0.5164], ["Y", 0.787, 0.5978, 0.8355], ["Y", 0.1797, 0.4801, 0.6728], ["O", 0.159, 0.0927, 0.5628], ["Y", 0.3124, 0.0122, 0.8013], ["O", 0.8528, 0.3312, 0.6209], ["O", 0.6538, 0.1025, 0.6338], ["O", 0.9077, 0.4295, 0.481], ["O", 0.4445, 0.1374, 0.7102], ["Y", 0.3247, 0.2917, 0.7291], ["O", 0.4252, 0.1584, 0.595], ["O", 0.137, 0.6276, 0.8997], ["O", 0.3962, 0.6431, 0.8023], ["O", 0.1419, 0.85, 0.6383], ["O", 0.5943, 0.6403, 0.5685], ["O", 0.8322, 0.5498, 0.5756], ["O", 0.3676, 0.7561, 0.8819], ["O", 0.7014, 0.4139, 0.8161], ["O", 0.1969, 0.4623, 0.8162], ["O", 0.6595, 0.8613, 0.6019], ["O", 0.5801, 0.5664, 0.4811], ["Y", 0.7712, 0.9637, 0.8862], ["Y", 0.7645, 0.4977, 0.6479], ["Y", 0.7149, 0.6985, 0.7349], ["O", 0.4736, 0.9109, 0.7888], ["Y", 0.4999, 0.2207, 0.5262], ["O", 0.1048, 0.2289, 0.87], ["Y", 0.5476, 0.7387, 0.6418], ["O", 0.7555, 0.9078, 0.9502], ["O", 0.8434, 0.8314, 0.7825], ["Y", 0.0018, 0.792, 0.499], ["Y", 0.311, 0.6967, 0.7427], ["O", 0.2446, 0.1954, 0.7827], ["O", 0.3183, 0.5127, 0.7198], ["O", 0.1172, 0.3694, 0.7271], ["O", 0.104, 0.3295, 0.6341], ["O", 0.7276, 0.6872, 0.6629], ["O", 0.6367, 0.6527, 0.7951], ["O", 0.1285, 0.6494, 0.7115], ["O", 0.1862, 0.9411, 0.8437], ["O", 0.905, 0.0748, 0.6225], ["O", 0.1152, 0.1274, 0.6949], ["O", 0.1278, 0.5949, 0.6148], ["O", 0.5071, 0.6982, 0.7118], ["O", 0.8755, 0.5574, 0.7728], ["Y", 0.5341, 0.2117, 0.8826], ["Y", 0.2583, 0.7235, 0.5933], ["O", 0.9508, 0.5211, 0.6624], ["O", 0.8059, 0.7723, 0.8728], ["Y", 0.2575, 0.7222, 0.94], ["O", 0.3781, 0.13, 0.8533], ["O", 0.6547, 0.8317, 0.5019], ["Y", 0.7598, 0.199, 0.5842], ["O", 0.1154, 0.3564, 0.5511], ["Y", 0.0268, 0.9425, 0.5898], ["Y", 0.5152, 0.9854, 0.5922], ["Y", 0.5254, 0.7746, 0.8336], ["O", 0.3665, 0.3503, 0.5539], ["Y", 0.1293, 0.9434, 0.7017], ["Y", 0.9957, 0.5294, 0.9315], ["O", 0.4206, 0.0573, 0.4924], ["Y", 0.7927, 0.3825, 0.7597], ["O", 0.8725, 0.1945, 0.725], ["Y", 0.4855, 0.9471, 0.718], ["O", 0.5638, 0.3273, 0.9404], ["O", 0.952, 0.9992, 0.8663], ["O", 0.6366, 0.3494, 0.5461], ["O", 0.3421, 0.3338, 0.6605], ["Y", 0.2627, 0.2969, 0.8414], ["Y", 0.7618, 0.0073, 0.5061], ["Y", 0.7779, 0.9344, 0.6484], ["Y", 0.0546, 0.1914, 0.5158], ["O", 0.2897, 0.8962, 0.7354], ["O", 0.3223, 0.7986, 0.4779], ["Y", 0.5229, 0.4836, 0.8066], ["O", 0.8908, 0.8942, 0.5404], ["O", 0.4862, 0.3791, 0.7524], ["Y", 0.2458, 0.2494, 0.597], ["Y", 0.9213, 0.2967, 0.8612], ["O", 0.1292, 0.6181, 0.9855], ["Y", 0.7742, 0.743, 0.5664], ["O", 0.4042, 0.6082, 0.632], ["O", 0.8354, 0.6776, 0.4986], ["O", 0.6946, 0.496, 0.7143], ["O", 0.3399, 0.538, 0.9539], ["O", 0.1131, 0.117, 0.9654], ["Y", 0.2496, 0.4435, 0.5123], ["Y", 0.4259, 0.9376, 0.9139], ["Y", 0.7449, 0.7092, 0.9324], ["O", 0.3453, 0.5956, 0.5432], ["Y", 0.1167, 0.0491, 0.8943], ["O", 0.0355, 0.9991, 0.767], ["O", 0.126, 0.7054, 0.7971], ["Y", 0.4833, 0.4885, 0.5835], ["O", 0.1993, 0.262, 0.4809], ["O", 0.6384, 0.1324, 0.461], ["O", 0.9081, 0.4824, 0.8746], ["O", 0.9582, 0.3183, 0.9466], ["O", 0.5802, 0.408, 0.64], ["O", 0.082, 0.0, 0.4827], ["Y", 0.9665, 0.2194, 0.6632], ["Y", 0.507, 0.5051, 0.9222], ["Y", 0.7514, 0.4935, 0.515], ["O", 0.869, 0.1564, 0.5295], ["O", 0.46, 0.1164, 0.9357], ["O", 0.9363, 0.8861, 0.6943], ["O", 0.9003, 0.808, 0.6142], ["O", 0.4622, 0.9045, 0.6524], ["O", 0.9479, 0.3174, 0.7969], ["Y", 0.4839, 0.7233, 0.516], ["O", 0.7493, 0.1996, 0.8891], ["Y", 0.0675, 0.5278, 0.7676], ["O", 0.6299, 0.0872, 0.5473], ["Y", 0.0549, 0.1998, 0.7583], ["Y", 0.0144, 0.8653, 0.8164], ["Y", 0.0018, 0.7095, 0.6602], ["Y", 0.5095, 0.2203, 0.6532], ["Y", 0.9986, 0.4551, 0.595], ["O", 0.6178, 0.6126, 0.8823], ["O", 0.1154, 0.6211, 0.4684], ["O", 0.872, 0.8937, 0.4564], ["O", 0.582, 0.9325, 0.8745], ["Y", 0.4957, 0.5009, 0.6957], ["O", 0.2324, 0.9303, 0.9391], ["O", 0.3928, 0.8552, 0.5605], ["O", 0.3907, 0.3822, 0.4627], ["Y", 0.2394, 0.6355, 0.8436], ["O", 0.9263, 0.6998, 0.9542], ["O", 0.672, 0.1421, 0.9803], ["O", 0.4442, 0.3872, 0.8638], ["Y", 0.7615, 0.2938, 0.9492], ["O", 0.7807, 0.4925, 0.9535], ["O", 0.4324, 0.8096, 0.9635], ["O", 0.1363, 0.8217, 0.5473], ["O", 0.6849, 0.9092, 0.7117], ["Y", 0.8463, 0.9788, 0.7432], ["O", 0.6054, 0.6271, 0.9787]]}, "definitions": "The barrier for holes is the channel's valence edge less the insulator's, and that for electrons is the insulator's conduction edge less the channel's. By our own rule, the glass's valence edge passes over one filled level for every 20 anions, which in oxides usually puts it 0.2 to 0.7 eV under the highest, and with nitrogen can put it further. Its conduction edge passes over up to as many empty levels that are spread over fewer than ten atoms.", "run_times": ["r²SCAN and HSE06 on the channel's crystal in our DFT code (8 atoms): 46 s on 16 vCPUs (Intel Xeon).", "melt, quench and vibrations of the glass with PET-MAD, 6 runs (100 atoms): 794 to 1,457 s each on 4 vCPUs (AMD EPYC, Intel Xeon).", "r²SCAN relaxation of the glass in our DFT code, 6 runs (100 atoms): 71 to 793 s each on 16 vCPUs (AMD EPYC, Intel Xeon).", "levels of the glass in our DFT code, once with HSE06 and twice with dielectric-dependent PBE0, 6 runs (100 atoms): 268 to 374 s each on 16 vCPUs (AMD EPYC, Intel Xeon).", "melt and quench of the insulator on the channel with PET-MAD, 10 runs (225 atoms): 524 to 1,222 s each on 16 vCPUs (AMD EPYC, Intel Xeon).", "r²SCAN relaxation of the stack in our DFT code, 10 runs (225 atoms): 212 to 757 s each on 16 vCPUs (AMD EPYC, Intel Xeon)."]}